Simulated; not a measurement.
{"formula": "LaY2Al6", "space_group": "P6/mmm", "property": "relaxed structure and formation energy", "method": {"name": "r²SCAN", "program": "dft", "known_error": "On alloys and other crystals with few anions or none in our tests, it missed measured formation enthalpies by 0.05 eV per atom and volumes by 1.5% on average. Its competing phases and elements may have used any of our builds. Put on one zero, their energies agreed within 0.13 meV per atom in nine of ten, but about one magnetic run in fifty ended in another state."}, "notes": ["A learned potential took the relaxation's first steps, and DFT finished it. No distortion of lower symmetry was looked for, except any that an order of spins or orbitals brings, so the crystal may be unstable against one.", "The hull is built from a list of measured and predicted phases of these elements, in the same method. Most of those were relaxed by a learned potential and then loosely by DFT, which in a few left the potential's cell as it was.", "In our tests the cohesive energies of 22 transition metals missed by 0.4 eV per atom on average, and a compound carries its elements' errors in proportion.", "The states at the Fermi level are averaged over about 0.1 eV.", "The formation energy is relative to double hcp La, hcp Y (ferromagnetic in r²SCAN, unlike the real metal; the moments lower that metal by about 40 meV per Y atom) and fcc Al.", "Our list of phases has no other structure of this formula, so none was compared."], "structure": {"cell": {"a": 7.908, "c": 3.68}, "sites": [["La", "1a", 0, 0, 0], ["Y", "2c", "1/3", "2/3", 0], ["Al", "6k", 0.3364, 0, 0.5]], "relaxed_in": "r²SCAN", "before_relaxation": {"source": "a calculated one from the Alexandria database", "space_group": "P6/mmm", "cell": {"a": 7.958, "c": 3.626}, "sites": [["La", "1a", 0, 0, 0], ["Y", "2c", "1/3", "2/3", 0], ["Al", "6k", 0.3363, 0, 0.5]]}}, "values": {"formation_energy_eV_per_atom": -0.511, "energy_above_hull_meV_per_atom": 56, "cohesive_energy_eV_per_atom": 4.26, "band_gap_eV": 0.0, "states_at_fermi_level_per_eV_per_atom": 0.45, "unenhanced_sommerfeld_coefficient_mJ_per_K2_per_mol_of_atoms": 1.06, "density_g_per_cm3": 3.99, "volume_Å3_per_atom": 22.14, "magnetic_order": "none", "dimensions_of_bonding": 3, "is_polar": false, "nearest_neighbours_Å": {"Al–Al": 2.59, "Y–Al": 3.2, "La–Al": 3.23}, "neighbours": {"La": "12 Al at 3.23 Å and 2 La at 3.68 Å", "Y": "12 Al at 3.20 Å and 2 Y at 3.68 Å", "Al": "3 Al (1 at 2.59 and 2 at 2.66 Å), 4 Y at 3.20 Å and 2 La at 3.23 Å"}, "lowest_mixture_of_other_formulas": [{"formula": "YAl2", "space_group": "Fd-3m", "share_of_atoms": 0.667, "formation_energy_eV_per_atom": -0.581, "structure_is_from": "the Materials Project"}, {"formula": "LaAl2", "space_group": "Fd-3m", "share_of_atoms": 0.333, "formation_energy_eV_per_atom": -0.541, "structure_is_from": "the Materials Project"}], "energy_above_that_mixture_meV_per_atom": 56}, "notes_on_the_results": {"notes": ["No lower state came from starting with parallel or opposed spins."]}, "run_times": {"relaxation_and_ground_state": ["The learned potential PET-MAD, first guess at the structure, which DFT may not use (9 atoms): 17 s on 4 vCPUs (AMD EPYC).", "r²SCAN single point, 8 runs (9 atoms): from 6 s (250 k-points, light settings) to 15 s (250 k-points, spin-polarised, light settings) on 4 vCPUs (AMD EPYC), summing to 84 s.", "r²SCAN single point, 3 runs (18 atoms, spin-polarised, light settings): from 6 s (5×5×5 k-mesh) to 13 s (180 k-points) on 16 vCPUs (AMD EPYC), summing to 26 s.", "r²SCAN relaxation (9 atoms, 250 k-points, 6 steps): 16 s on 4 vCPUs (AMD EPYC).", "r²SCAN single point with band energies (9 atoms, 275 k-points, bands at 132 k-points): 6 s on 16 vCPUs (AMD EPYC).", "Together these used 16 vCPU-minutes."]}}